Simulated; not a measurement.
{"formula": "KYP2S7", "space_group": "P2_1/c", "property": "electric field gradients and quadrupole couplings", "method": {"name": "r²SCAN", "program": "dft", "known_error": "In our tests on 74 crystals, 83 quadrupole couplings of various elements lay typically 10% from the measured ones, and within 25% four times in five, though small ones can be far off."}, "notes": ["The gradients are for atoms at rest. Vzz is the tensor's principal value of largest size. A coupling is the size of eQVzz/h, for the isotope's tabulated quadrupole moment Q (Stone, IAEA, INDC(NDS)-0833, 2021). A site's number counts its element's sites in the structure's order.", "The remaining notes are on the crystal's structure and ground state.", "The gap in r²SCAN is typically 20 to 30% too narrow, by our tests."], "caution": "Some of these results are doubtful; see the notes after them.", "values": {"sites": {"K": {"Vzz_1e21_V_per_m2": -0.44, "asymmetry": 0.76, "Vzz_axis": "at 20° to its shortest bond (to S)", "isotope": "39K", "quadrupole_coupling_size_MHz": 0.639, "highest_NQR_line_MHz": 0.349}, "Y": {"Vzz_1e21_V_per_m2": -3.74, "asymmetry": 0.84}, "P1": {"Vzz_1e21_V_per_m2": 3.44, "asymmetry": 0.54}, "P2": {"Vzz_1e21_V_per_m2": 2.62, "asymmetry": 0.16}, "S1": {"Vzz_1e21_V_per_m2": 18.3, "asymmetry": 0.14, "isotope": "33S", "quadrupole_coupling_size_MHz": 30.8, "highest_NQR_line_MHz": 15.4}, "S2": {"Vzz_1e21_V_per_m2": 17.9, "asymmetry": 0.07, "isotope": "33S", "quadrupole_coupling_size_MHz": 30.1, "highest_NQR_line_MHz": 15.0}, "S3": {"Vzz_1e21_V_per_m2": 18.0, "asymmetry": 0.23, "isotope": "33S", "quadrupole_coupling_size_MHz": 30.3, "highest_NQR_line_MHz": 15.3}, "S4": {"Vzz_1e21_V_per_m2": -20.6, "asymmetry": 0.66, "isotope": "33S", "quadrupole_coupling_size_MHz": 34.6, "highest_NQR_line_MHz": 18.5}, "S5": {"Vzz_1e21_V_per_m2": 18.3, "asymmetry": 0.28, "isotope": "33S", "quadrupole_coupling_size_MHz": 30.8, "highest_NQR_line_MHz": 15.6}, "S6": {"Vzz_1e21_V_per_m2": 17.1, "asymmetry": 0.24, "isotope": "33S", "quadrupole_coupling_size_MHz": 28.7, "highest_NQR_line_MHz": 14.5}, "S7": {"Vzz_1e21_V_per_m2": 17.6, "asymmetry": 0.14, "isotope": "33S", "quadrupole_coupling_size_MHz": 29.6, "highest_NQR_line_MHz": 14.8}}}, "structure": {"cell": {"a": 9.625, "b": 12.375, "c": 9.006, "beta": 90.15}, "sites": [["K", "4e", 0.1082, 0.1908, 0.1298], ["Y", "4e", 0.3582, 0.6426, 0.6073], ["P", "4e", 0.2252, 0.6052, 0.9766], ["P", "4e", 0.3203, 0.0346, 0.8018], ["S", "4e", 0.1296, 0.7105, 0.1129], ["S", "4e", 0.1318, 0.5569, 0.7887], ["S", "4e", 0.171, 0.5298, 0.4305], ["S", "4e", 0.2553, 0.0494, 0.5771], ["S", "4e", 0.353, 0.192, 0.8538], ["S", "4e", 0.4083, 0.6763, 0.9213], ["S", "4e", 0.4951, 0.5557, 0.3212]], "relaxed_in": "r²SCAN", "starting_structure": "a guess, made by putting other elements into another crystal's structure, and relaxing or resizing it with learned potentials"}, "ground_state": {"method": "r²SCAN", "program": "dft", "energy_above_hull_meV_per_atom": 0, "magnetic_order": "none"}, "notes_on_the_results": {"notes": ["Where the asymmetry is near 1, Vzz's sign and axis say little."]}, "run_times": {"this_property": ["r²SCAN single point with electric field gradients (44 atoms, 36 k-points): 31 s on 16 vCPUs (Intel Xeon)."]}}